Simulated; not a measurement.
{"formula": "Ag2MgF4", "space_group": "Cmmm", "property": "band gap under pressure", "method": {"name": "r²SCAN, from cells of slightly less and more volume with the shape and atoms relaxed, at 0 K", "program": "dft", "known_error": "In our tests of r²SCAN on nine mostly stiff crystals without moments, the gap's dE/d ln V was on average 1.0 eV from the measured one and its dE/dP 7 meV per GPa, though a soft crystal's error per GPa can be many times that."}, "notes": ["The remaining notes are on the crystal's structure and ground state.", "r²SCAN puts Cu's and Ag's filled d levels too high, so such a compound's gap is typically 1 to 2 eV too narrow, and can close."], "caution": "The crystal's structure or ground state is in some doubt; see the notes after the results.", "values": {"gap_slope_with_pressure_meV_per_GPa": -28.2, "gap_slope_with_log_volume_eV": 1.63, "least_direct_gap_slope_with_log_volume_eV": 1.61, "hydrostatic_bulk_modulus_GPa": 57.7}, "structure": {"cell": {"a": 7.576, "b": 9.608, "c": 3.04}, "sites": [["Ag", "4e", 0.25, 0.25, 0], ["Mg", "2c", 0.5, 0, 0.5], ["F", "4g", 0.3277, 0, 0], ["F", "4j", 0, 0.2948, 0.5]], "relaxed_in": "r²SCAN", "starting_structure": "a calculated one, made by putting other elements into a structure from the Materials Project or the Crystallography Open Database and relaxing it with the learned potential PET-OMat"}, "ground_state": {"method": "r²SCAN", "program": "dft", "energy_above_hull_meV_per_atom": 67, "band_gap_eV": 1.53, "magnetic_order": "none"}, "notes_on_the_results": {"notes": ["With 2% less and more volume (steps of 0.02 in ln V), and the shape and atoms relaxed, the pressure changes by +1.21 and −1.10 GPa, which is a bulk modulus of 57.7 GPa. Each 1% of volume changes a by 0.28%, b by 0.38% and c by 0.34%.", "The r²SCAN gap changes by −33 meV when squeezed and by +33 meV when stretched, so dE/d ln V is 1.63 eV and dE/dP is −28.2 meV per GPa.", "The least direct gap changes by −32 meV when squeezed and by +32 meV when stretched, so its dE/d ln V is 1.61 eV and its dE/dP is −27.9 meV per GPa.", "The remaining notes are on the crystal's structure and ground state.", "Another structure of this formula, one from Alexandria in space group I4/mmm, lies 30 meV per atom below the crystal."]}, "run_times": {"this_property": ["r²SCAN relaxation in a fixed cell, 6 runs (7 atoms, 350 k-points): from 6 s (1 step) to 10 s (3 steps) on 16 vCPUs (AMD EPYC), summing to 48 s.", "r²SCAN single point with band energies, 3 runs (7 atoms, bands at 59 k-points): from 5 s (72 k-points) to 11 s (90 k-points) on 4 vCPUs (AMD EPYC), summing to 22 s.", "Together these used 14 vCPU-minutes."]}}